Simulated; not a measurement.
{"material": "amorphous SiO₂/largely crystalline HfO₂ with an oxide layer of 75% Ba and 25% Ca", "family": "dipole layers between amorphous silica and largely crystalline hafnia", "design": {"dopant": "Ca", "codopant": "Ba", "share": 75}, "added_cations_1e14_per_cm2": {"Ba": 5.44, "Ca": 1.81}, "method": "Learned potentials made this structure. NEP89 quenched the two films, and PET-MAD relaxed them, and then, with every mass set to 25 u, melted the middle of the stack at 5000 K, held it at 3200 K for 4.5 ps, cooled it to 1400 K in 9 ps and then to 100 K, and relaxed it. r²SCAN at 500 eV (PAW, Γ point, dipole correction) then relaxed it for up to 12 steps, towards 0.12 eV/Å. Atoms tagged 0 stayed where the potentials put them, and those tagged 2 moved as one body. The undoped stacks' and crystalline oxides' values were calculated beforehand in the DFT code, with the same PAW files. A threshold shift is the vacuum step of a blank, which is the same stack with a layer of HfO₂, less this stack's.", "check_against_measurements": "This method missed its check: for six elements, differences between mean shifts were 0.32 V off, where 0.25 was allowed and predicting no change gives 0.44. That supports a large change's direction, and not its size. The other quantities are unchecked. No measured shift was compared for Ba. No measured shift was compared for Ca.", "limits": "There is no silicon channel, gate metal or fixed charge, and the layer was put at the interface by hand. The potentials have no explicit long-range electrostatics. PET-MAD's energies favour large dipoles more than r²SCAN's do, so it probably exaggerates differences between layers. The slab's free faces can set its gap. The melt's height is fixed by an assumed volume for each oxide, which the added thickness mostly repeats.", "note": "This is one small glass. Its step scatters from glass to glass by 0.6 to 1.2 V, depending on the layer, so only the mean of many is a prediction. A state's shares are as the DFT code divides it among the atoms, and another division would give other shares.", "zero_of_the_shifts": "The blank only adds HfO₂ to HfO₂, which should shift nothing, yet its vacuum step lies 0.26 ± 0.05 V from that of the stack with no layer, for an unknown cause. So the zero of these shifts is unsure by about that much, and those from the blank were mostly more negative than the measured ones.", "threshold_shift_of_all_cells_V": {"mean": -1.33, "standard_error": 0.085, "cells": 128, "mean_from_the_stack_with_no_layer": -1.065}, "r2SCAN": {"vacuum_step_hafnia_less_silica_eV": 0.556, "slab_gap_eV": 3.225, "highest_filled_state_shares": {"O": 0.9, "Si": 0.0, "Hf": 0.01, "Ba": 0.08, "Ca": 0.01}, "lowest_empty_state_shares": {"O": 0.68, "Si": 0.31, "Hf": 0.0, "Ba": 0.01, "Ca": 0.0}, "threshold_shift_V": -1.352, "largest_force_left_eV_per_angstrom": 0.116, "dopants": {"Ba": {"effective_coordination_number": 5.46, "oxygen_bond_angstrom": 2.686, "share_of_its_oxygens_on_Si": 0.41, "share_of_its_oxygens_on_Hf": 0.69}, "Ca": {"effective_coordination_number": 5.22, "oxygen_bond_angstrom": 2.287, "share_of_its_oxygens_on_Si": 0.18, "share_of_its_oxygens_on_Hf": 0.73}}, "Si_O_Si_bridges": 44, "oxygens_on_one_Si": 8, "O_O_bonds": 0}, "structure_from_the_learned_potentials": {"cell_angstrom": [10.5, 10.5, 29.0], "elements": "O Si O O Si O O O Si O O O Si Si O O Si O O Si Si Si O O O O O O O Si Si O O Si O Si Si O Si O O O O O O O Si O O Si O Si O Si O Si O O O Si O O O Si O O Si Si O O O O O O Hf O O Hf O Hf O Hf O O Hf O O O O O O Hf O O Hf Hf O O Hf O Hf O O O O O O Hf Hf Hf O Hf O Hf Hf O Hf O O O O Hf O O O Hf Hf O O Hf O O O Hf O O Hf O O O Hf O O O Ba Ba O Ba Ba Ba O O Ba O Ca Ca O O O O", "tags": "1110100111100111100000000110110111001101000010001111101001101001000010112221222212112121221121211111221121111122211211221122122112221211122212211111111111111111", "positions_angstrom": [[0.585, 8.573, 12.385], [9.545, 8.164, 12.015], [5.795, 5.918, 9.106], [5.727, 4.44, 7.162], [6.013, 6.194, 13.37], [9.86, 3.636, 5.762], [4.069, 10.345, 7.5], [7.219, 7.736, 9.916], [1.407, 3.443, 12.919], [6.706, 3.664, 9.378], [7.31, 5.475, 13.975], [3.89, 1.062, 5.158], [5.192, 7.603, 5.946], [6.0, 0.947, 10.943], [0.724, 5.216, 10.047], [3.139, 5.881, 9.092], [1.544, 6.345, 9.201], [2.062, 2.992, 5.511], [9.553, 6.292, 5.92], [6.739, 4.906, 8.319], [4.602, 10.347, 5.955], [10.162, 10.208, 6.388], [0.714, 2.523, 7.698], [4.682, 3.587, 5.074], [3.867, 2.398, 7.417], [2.537, 7.537, 15.242], [2.032, 2.175, 11.98], [0.279, 1.008, 5.59], [8.919, 2.293, 8.9], [8.414, 8.56, 9.244], [3.622, 2.554, 5.797], [1.557, 7.752, 10.008], [5.064, 1.704, 11.978], [5.989, 8.223, 10.855], [6.201, 0.14, 6.123], [4.479, 6.776, 8.79], [1.943, 8.428, 11.49], [0.532, 1.281, 10.126], [4.22, 1.172, 8.442], [3.059, 1.409, 9.598], [7.399, 4.626, 5.186], [4.439, 8.884, 5.248], [8.222, 4.952, 7.633], [5.248, 6.187, 5.151], [5.554, 1.162, 9.336], [1.017, 6.368, 7.627], [5.783, 4.693, 5.569], [9.318, 7.638, 8.256], [3.313, 1.798, 16.258], [10.031, 5.056, 11.19], [6.152, 7.324, 12.172], [1.998, 1.035, 10.788], [8.694, 8.466, 13.321], [8.778, 4.847, 6.086], [6.1, 9.824, 11.183], [7.301, 9.563, 6.626], [8.658, 9.953, 5.847], [10.491, 4.004, 12.334], [2.948, 7.507, 12.313], [10.303, 7.266, 7.011], [7.471, 1.736, 10.992], [10.142, 0.188, 7.942], [4.367, 7.405, 7.316], [7.999, 2.94, 10.048], [7.586, 9.566, 8.228], [0.325, 8.695, 6.358], [10.347, 1.604, 8.709], [0.586, 2.57, 6.083], [8.751, 4.243, 10.63], [6.732, 8.081, 6.223], [9.258, 8.987, 10.575], [4.64, 7.936, 9.94], [8.743, 9.42, 21.912], [5.244, 6.697, 22.111], [1.745, 8.171, 23.497], [7.107, 5.44, 20.293], [3.486, 1.776, 23.92], [10.49, 0.335, 22.39], [5.237, 4.168, 21.914], [10.491, 5.584, 22.398], [5.108, 6.992, 14.495], [5.246, 8.171, 23.501], [3.432, 4.92, 20.151], [8.67, 5.182, 18.047], [6.992, 0.333, 22.398], [1.126, 2.983, 14.426], [6.99, 1.773, 23.926], [6.964, 0.101, 20.267], [10.494, 9.466, 23.864], [1.742, 6.697, 22.109], [3.662, 8.175, 19.681], [5.406, 4.161, 19.754], [1.74, 1.447, 22.105], [0.352, 1.872, 16.598], [8.738, 2.92, 23.502], [1.904, 9.221, 19.758], [3.478, 0.242, 20.211], [2.43, 4.658, 12.753], [1.909, 3.222, 16.336], [0.016, 5.343, 20.174], [1.738, 2.919, 23.498], [6.997, 9.467, 23.874], [1.772, 10.404, 18.126], [7.094, 7.629, 16.707], [3.493, 7.027, 23.92], [3.118, 4.672, 15.477], [5.058, 10.275, 17.966], [3.522, 1.162, 18.183], [10.446, 1.346, 18.502], [3.245, 6.243, 13.968], [10.49, 1.772, 23.922], [3.492, 5.584, 22.396], [8.743, 6.698, 22.11], [10.419, 6.391, 18.099], [1.579, 4.055, 19.79], [8.741, 1.45, 22.108], [8.714, 3.898, 19.746], [10.473, 2.73, 20.072], [3.496, 9.469, 23.872], [10.495, 7.025, 23.925], [8.862, 2.591, 18.163], [8.583, 9.37, 19.765], [5.249, 9.418, 21.916], [5.242, 1.446, 22.112], [7.007, 2.936, 19.96], [8.745, 8.171, 23.498], [6.991, 5.582, 22.399], [2.001, 2.501, 18.541], [1.29, 7.722, 18.648], [3.491, 0.333, 22.395], [6.981, 4.215, 23.875], [1.748, 9.418, 21.911], [4.781, 2.589, 18.672], [5.238, 2.921, 23.5], [8.915, 10.461, 18.159], [9.072, 7.591, 19.047], [5.193, 9.407, 19.82], [8.732, 4.17, 21.917], [6.995, 7.023, 23.926], [1.738, 4.168, 21.915], [7.217, 6.612, 18.397], [10.483, 4.215, 23.871], [3.487, 4.218, 23.872], [10.243, 7.006, 16.272], [4.117, 3.9, 10.834], [5.063, 2.885, 14.522], [2.332, 10.019, 11.234], [3.47, 6.556, 17.484], [6.021, 9.56, 15.561], [8.782, 3.12, 15.654], [6.823, 1.597, 15.84], [1.312, 4.811, 17.806], [0.869, 9.232, 15.688], [5.621, 5.384, 18.175], [6.912, 1.442, 18.223], [8.466, 7.02, 15.022], [0.011, 10.308, 20.215], [4.937, 5.082, 12.887], [6.71, 8.176, 19.569], [9.599, 6.528, 11.675]]}, "structure_after_r2SCAN": {"cell_angstrom": [10.5, 10.5, 29.0], "elements": "O Si O O Si O O O Si O O O Si Si O O Si O O Si Si Si O O O O O O O Si Si O O Si O Si Si O Si O O O O O O O Si O O Si O Si O Si O Si O O O Si O O O Si O O Si Si O O O O O O Hf O O Hf O Hf O Hf O O Hf O O O O O O Hf O O Hf Hf O O Hf O Hf O O O O O O Hf Hf Hf O Hf O Hf Hf O Hf O O O O Hf O O O Hf Hf O O Hf O O O Hf O O Hf O O O Hf O O O Ba Ba O Ba Ba Ba O O Ba O Ca Ca O O O O", "tags": "1110100111100111100000000110110111001101000010001111101001101001000010112221222212112121221121211111221121111122211211221122122112221211122212211111111111111111", "positions_angstrom": [[0.638, 8.552, 12.318], [9.589, 8.224, 11.941], [5.792, 5.913, 9.1], [5.727, 4.44, 7.162], [6.122, 6.076, 13.14], [9.86, 3.636, 5.762], [4.069, 10.345, 7.5], [7.258, 7.707, 9.88], [1.444, 3.534, 12.705], [6.69, 3.629, 9.326], [7.422, 5.258, 13.563], [3.89, 1.062, 5.158], [5.192, 7.603, 5.946], [6.04, 0.95, 10.891], [0.661, 5.276, 9.98], [3.132, 5.9, 9.08], [1.547, 6.378, 9.186], [2.062, 2.992, 5.511], [9.553, 6.292, 5.92], [6.739, 4.906, 8.319], [4.602, 10.347, 5.955], [10.162, 10.208, 6.388], [0.714, 2.523, 7.698], [4.682, 3.587, 5.074], [3.867, 2.398, 7.417], [2.723, 7.367, 15.001], [2.071, 2.24, 11.839], [0.279, 1.008, 5.59], [8.93, 2.314, 8.882], [8.426, 8.569, 9.225], [3.622, 2.554, 5.797], [1.559, 7.814, 9.928], [5.072, 1.675, 11.9], [6.031, 8.236, 10.805], [6.201, 0.14, 6.123], [4.479, 6.776, 8.79], [1.996, 8.447, 11.418], [0.518, 1.262, 10.117], [4.22, 1.172, 8.442], [3.036, 1.376, 9.537], [7.399, 4.626, 5.186], [4.439, 8.884, 5.248], [8.222, 4.952, 7.633], [5.248, 6.187, 5.151], [5.573, 1.171, 9.292], [1.017, 6.368, 7.627], [5.783, 4.693, 5.569], [9.318, 7.638, 8.256], [3.746, 1.613, 15.746], [9.985, 5.102, 11.12], [6.239, 7.408, 12.15], [2.0, 1.038, 10.745], [8.719, 8.541, 13.222], [8.778, 4.847, 6.086], [6.19, 9.836, 11.104], [7.301, 9.563, 6.626], [8.658, 9.953, 5.847], [10.454, 4.004, 12.211], [3.068, 7.557, 12.15], [10.303, 7.266, 7.011], [7.502, 1.754, 10.967], [10.142, 0.188, 7.942], [4.367, 7.405, 7.316], [7.997, 2.966, 10.019], [7.586, 9.566, 8.228], [0.325, 8.695, 6.358], [10.347, 1.604, 8.709], [0.586, 2.57, 6.083], [8.691, 4.327, 10.543], [6.732, 8.081, 6.223], [9.286, 9.042, 10.519], [4.685, 7.971, 9.888], [9.228, 9.148, 21.363], [5.729, 6.426, 21.562], [2.23, 7.9, 22.948], [7.575, 5.166, 19.737], [3.971, 1.504, 23.372], [10.975, 0.063, 21.842], [5.722, 3.896, 21.365], [10.976, 5.312, 21.849], [5.265, 6.727, 14.364], [5.731, 7.899, 22.952], [3.921, 4.666, 19.599], [9.155, 4.85, 17.506], [7.477, 0.062, 21.849], [1.226, 3.093, 14.203], [7.474, 1.501, 23.377], [7.452, -0.194, 19.705], [10.979, 9.195, 23.315], [2.227, 6.425, 21.56], [4.121, 7.91, 19.172], [5.882, 3.878, 19.21], [2.225, 1.176, 21.556], [0.82, 1.55, 16.127], [9.223, 2.648, 22.953], [2.383, 8.958, 19.233], [3.966, -0.023, 19.662], [2.387, 4.774, 12.39], [2.308, 2.994, 15.953], [0.496, 5.081, 19.641], [2.223, 2.647, 22.949], [7.482, 9.195, 23.325], [2.254, 10.157, 17.62], [7.564, 7.313, 16.159], [3.978, 6.756, 23.372], [3.441, 4.462, 15.027], [5.529, 10.0, 17.416], [4.009, 0.879, 17.627], [10.936, 1.063, 18.053], [3.384, 6.129, 13.718], [10.975, 1.501, 23.373], [3.976, 5.312, 21.847], [9.228, 6.426, 21.561], [10.887, 6.1, 17.586], [2.059, 3.789, 19.288], [9.226, 1.178, 21.56], [9.181, 3.612, 19.238], [10.96, 2.472, 19.585], [3.981, 9.198, 23.323], [10.98, 6.753, 23.376], [9.333, 2.245, 17.712], [9.054, 9.06, 19.217], [5.734, 9.146, 21.367], [5.727, 1.174, 21.563], [7.472, 2.654, 19.448], [9.23, 7.899, 22.95], [7.476, 5.311, 21.85], [2.483, 2.23, 18.053], [1.704, 7.519, 18.071], [3.976, 0.062, 21.846], [7.466, 3.944, 23.326], [2.233, 9.147, 21.362], [5.259, 2.303, 18.134], [5.723, 2.65, 22.951], [9.468, 10.099, 17.592], [9.52, 7.269, 18.525], [5.672, 9.138, 19.275], [9.217, 3.898, 21.368], [7.48, 6.752, 23.377], [2.223, 3.896, 21.366], [7.696, 6.305, 17.839], [10.968, 3.944, 23.322], [3.972, 3.947, 23.323], [10.608, 6.626, 15.754], [4.11, 3.814, 10.642], [5.559, 2.9, 14.332], [2.347, 10.046, 11.21], [3.993, 6.357, 17.053], [6.616, 9.382, 14.931], [9.226, 2.916, 15.296], [7.271, 1.364, 15.385], [1.792, 4.554, 17.33], [1.033, 9.065, 15.515], [6.128, 5.03, 17.579], [7.368, 1.146, 17.733], [8.857, 6.65, 14.522], [0.485, 10.041, 19.685], [5.03, 5.087, 12.478], [7.158, 7.894, 18.96], [9.586, 6.569, 11.662]]}, "run_times": ["melt and quench of 2 cells with the learned potential PET-MAD, 64 runs (160 atoms): 2,040 to 4,809 s each on 4 vCPUs (AMD EPYC, Intel Xeon).", "r²SCAN relaxation, 128 runs (160 atoms): 93 to 1,182 s each on 16 vCPUs (AMD EPYC, Intel Xeon).", "HSE06 single point, 4 runs (160 atoms): 399 to 710 s each on 16 vCPUs (AMD EPYC, Intel Xeon)."]}